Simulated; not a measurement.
{"material": "amorphous SiO₂/largely crystalline HfO₂ with an oxide layer of 75% Zr and 25% Ta", "family": "dipole layers between amorphous silica and largely crystalline hafnia", "design": {"dopant": "Zr", "codopant": "Ta", "share": 25}, "added_cations_1e14_per_cm2": {"Ta": 1.81, "Zr": 5.44}, "method": "Learned potentials made this structure. NEP89 quenched the two films, and PET-MAD relaxed them, and then, with every mass set to 25 u, melted the middle of the stack at 5000 K, held it at 3200 K for 4.5 ps, cooled it to 1400 K in 9 ps and then to 100 K, and relaxed it. r²SCAN at 500 eV (PAW, Γ point, dipole correction) then relaxed it for up to 12 steps, towards 0.12 eV/Å. Atoms tagged 0 stayed where the potentials put them, and those tagged 2 moved as one body. The undoped stacks' and crystalline oxides' values were calculated beforehand in the DFT code, with the same PAW files. A threshold shift is the vacuum step of a blank, which is the same stack with a layer of HfO₂, less this stack's.", "check_against_measurements": "This method missed its check: for six elements, differences between mean shifts were 0.32 V off, where 0.25 was allowed and predicting no change gives 0.44. That supports a large change's direction, and not its size. The other quantities are unchecked. No measured shift was compared for Zr.", "limits": "There is no silicon channel, gate metal or fixed charge, and the layer was put at the interface by hand. The potentials have no explicit long-range electrostatics. PET-MAD's energies favour large dipoles more than r²SCAN's do, so it probably exaggerates differences between layers. The slab's free faces can set its gap. The melt's height is fixed by an assumed volume for each oxide, which the added thickness mostly repeats.", "note": "This is one small glass. Its step scatters from glass to glass by 0.6 to 1.2 V, depending on the layer, so only the mean of many is a prediction. A state's shares are as the DFT code divides it among the atoms, and another division would give other shares.", "zero_of_the_shifts": "The blank only adds HfO₂ to HfO₂, which should shift nothing, yet its vacuum step lies 0.26 ± 0.05 V from that of the stack with no layer, for an unknown cause. So the zero of these shifts is unsure by about that much, and those from the blank were mostly more negative than the measured ones. This layer's mean shift is negative from the blank and positive from the stack with no layer, so the calculation doesn't show which way it moves a threshold.", "threshold_shift_of_all_cells_V": {"mean": -0.126, "standard_error": 0.059, "cells": 127, "mean_from_the_stack_with_no_layer": 0.139}, "r2SCAN": {"vacuum_step_hafnia_less_silica_eV": -1.055, "slab_gap_eV": 3.781, "highest_filled_state_shares": {"O": 0.95, "Si": 0.0, "Hf": 0.05, "Zr": 0.0, "Ta": 0.0}, "lowest_empty_state_shares": {"O": 0.32, "Si": 0.01, "Hf": 0.05, "Zr": 0.24, "Ta": 0.38}, "threshold_shift_V": -0.283, "largest_force_left_eV_per_angstrom": 0.072, "dopants": {"Ta": {"effective_coordination_number": 4.29, "oxygen_bond_angstrom": 1.9, "share_of_its_oxygens_on_Si": 0.38, "share_of_its_oxygens_on_Hf": 0.25}, "Zr": {"effective_coordination_number": 5.37, "oxygen_bond_angstrom": 2.082, "share_of_its_oxygens_on_Si": 0.52, "share_of_its_oxygens_on_Hf": 0.52}}, "Si_O_Si_bridges": 39, "oxygens_on_one_Si": 18, "O_O_bonds": 0}, "structure_from_the_learned_potentials": {"cell_angstrom": [10.5, 10.5, 30.0], "elements": "O Si O O O O Si O O O Si O O O Si O O Si O Si O Si O O O Si O Si Si O Si Si O O O O Si O O O O O Si O O O O O Si Si Si Si O O O O O O O O Si O O Si Si Si O O Si O Si O Hf O O O Hf Hf Hf O O O Hf Hf O O O Hf Hf O O Hf O O O O Hf O O Hf Hf Hf O O O O O O Hf O Hf O O O O O Hf O Hf Hf O Hf O Hf O O O O O O Hf O Hf O O O O O Hf Hf O O O O O O Zr O O Zr O Ta O O Ta O O Zr O O Zr O O O Zr Zr O O O", "tags": "1010111101100101101110101000101111011100001000010010101001000001011011002222222111221221121211111221122211222111212121212121212122112212121112111111111111111111111111111", "positions_angstrom": [[5.183, 3.218, 12.802], [9.276, 6.598, 9.07], [1.396, 10.446, 10.853], [2.996, 5.014, 5.353], [9.299, 0.743, 10.842], [6.178, 8.727, 14.537], [0.674, 5.365, 12.666], [5.979, 1.447, 16.897], [1.563, 6.036, 7.084], [6.593, 7.317, 12.135], [0.284, 0.936, 11.566], [9.256, 2.443, 7.637], [2.486, 1.594, 9.077], [1.384, 0.743, 18.69], [8.118, 1.306, 7.526], [6.91, 2.14, 11.29], [5.826, 6.099, 14.244], [5.619, 5.34, 8.624], [3.784, 0.834, 11.395], [2.813, 0.381, 10.129], [7.82, 2.911, 13.64], [3.418, 9.474, 7.607], [0.194, 4.009, 13.459], [8.483, 7.932, 8.551], [9.442, 3.23, 15.57], [4.455, 5.193, 6.056], [5.246, 6.572, 5.693], [1.819, 4.564, 6.42], [6.799, 3.239, 12.474], [4.248, 5.209, 7.713], [3.196, 3.894, 16.578], [0.11, 3.572, 10.431], [2.162, 5.898, 12.992], [8.429, 6.306, 10.438], [0.328, 7.123, 9.016], [4.152, 7.769, 12.976], [9.491, 10.292, 15.787], [0.444, 5.008, 11.104], [0.644, 3.569, 8.924], [4.739, 2.2, 7.77], [10.146, 8.079, 6.642], [4.772, 8.794, 7.031], [5.695, 7.554, 13.507], [6.522, 4.073, 8.105], [7.016, 1.912, 6.492], [3.622, 9.763, 9.209], [6.17, 6.789, 8.151], [9.007, 3.218, 10.317], [5.922, 2.996, 7.014], [5.887, 7.631, 6.778], [8.152, 1.797, 10.309], [8.675, 8.676, 7.126], [0.209, 1.044, 13.161], [8.685, 10.321, 7.175], [0.886, 2.421, 11.21], [0.257, 4.085, 6.317], [2.465, 3.141, 6.941], [9.965, 6.298, 13.256], [2.119, 8.528, 7.46], [7.323, 1.287, 8.941], [10.026, 3.853, 7.77], [3.101, 0.407, 6.874], [5.366, 3.873, 5.754], [7.018, 6.055, 11.199], [0.922, 7.451, 7.523], [5.716, 5.251, 15.609], [7.316, 4.8, 12.228], [9.201, 5.213, 8.171], [2.805, 7.243, 13.748], [5.801, 5.474, 10.241], [3.167, 1.871, 7.622], [7.318, 8.254, 6.288], [9.635, 2.194, 23.118], [8.28, 9.197, 24.578], [3.03, 5.693, 24.588], [8.28, 5.693, 24.58], [9.648, 5.692, 23.111], [6.979, 3.941, 24.217], [9.648, 9.194, 23.109], [1.676, 5.698, 20.792], [6.225, 3.75, 18.235], [6.831, 9.063, 20.52], [1.733, 7.443, 24.218], [6.985, 7.444, 24.209], [4.073, 7.602, 18.731], [8.222, 0.457, 22.628], [5.83, 2.195, 24.646], [7.672, 2.667, 16.771], [0.008, 5.713, 19.286], [2.972, 3.936, 22.637], [1.494, 2.081, 20.841], [1.726, 0.445, 24.225], [1.82, 3.559, 15.835], [1.584, 9.204, 20.372], [3.478, 2.468, 17.385], [9.394, 5.864, 20.916], [8.14, 7.495, 20.598], [0.578, 2.194, 24.647], [5.501, 3.941, 22.833], [5.054, 2.218, 18.844], [2.46, 3.848, 20.623], [4.396, 5.694, 23.115], [0.252, 3.941, 22.835], [5.84, 5.699, 24.638], [2.752, 1.723, 14.147], [0.872, 3.892, 19.139], [2.984, 7.446, 22.634], [5.5, 0.448, 22.833], [4.384, 2.195, 23.124], [4.133, 10.161, 16.089], [2.711, 0.451, 20.526], [4.351, 6.041, 20.824], [5.841, 9.192, 24.639], [6.381, 9.13, 17.374], [5.511, 7.445, 22.821], [9.645, 8.973, 16.781], [6.979, 0.446, 24.217], [5.902, 6.206, 16.922], [4.395, 9.195, 23.117], [0.3, 9.183, 18.739], [3.022, 2.196, 24.606], [5.365, 9.332, 19.199], [8.223, 3.934, 22.629], [10.394, 2.075, 19.339], [0.589, 5.697, 24.642], [1.346, 7.195, 18.852], [3.029, 9.196, 24.589], [6.389, 0.807, 19.543], [0.252, 0.448, 22.834], [2.971, 0.457, 22.639], [5.108, 5.594, 18.87], [9.292, 7.702, 18.92], [1.727, 3.941, 24.224], [8.272, 2.195, 24.597], [1.855, 9.169, 17.289], [0.262, 7.444, 22.825], [4.11, 9.223, 20.923], [8.235, 7.446, 22.624], [8.105, 0.302, 20.536], [2.804, 7.422, 20.496], [9.338, 9.158, 21.04], [0.588, 9.191, 24.641], [4.135, 1.954, 20.862], [9.269, 1.969, 20.96], [1.548, 8.233, 13.883], [0.792, 6.745, 16.206], [8.024, 6.911, 17.345], [7.068, 4.325, 15.646], [9.067, 5.411, 17.878], [2.511, 7.184, 16.983], [8.878, 2.649, 18.232], [5.986, 10.243, 15.845], [9.461, 9.505, 14.382], [0.384, 0.749, 15.992], [4.236, 1.594, 13.079], [3.904, 0.273, 18.733], [4.071, 3.937, 19.485], [10.268, 7.733, 14.775], [9.425, 0.176, 19.007], [8.099, 0.638, 15.961], [8.739, 4.644, 14.342], [4.47, 4.211, 15.599], [5.49, 0.725, 14.049], [3.229, 5.252, 17.534], [2.53, 0.53, 16.97], [0.665, 2.373, 14.626], [6.833, 6.66, 19.253], [8.559, 6.535, 15.397], [3.391, 6.939, 15.232]]}, "structure_after_r2SCAN": {"cell_angstrom": [10.5, 10.5, 30.0], "elements": "O Si O O O O Si O O O Si O O O Si O O Si O Si O Si O O O Si O Si Si O Si Si O O O O Si O O O O O Si O O O O O Si Si Si Si O O O O O O O O Si O O Si Si Si O O Si O Si O Hf O O O Hf Hf Hf O O O Hf Hf O O O Hf Hf O O Hf O O O O Hf O O Hf Hf Hf O O O O O O Hf O Hf O O O O O Hf O Hf Hf O Hf O Hf O O O O O O Hf O Hf O O O O O Hf Hf O O O O O O Zr O O Zr O Ta O O Ta O O Zr O O Zr O O O Zr Zr O O O", "tags": "1010111101100101101110101000101111011100001000010010101001000001011011002222222111221221121211111221122211222111212121212121212122112212121112111111111111111111111111111", "positions_angstrom": [[5.174, 2.808, 12.912], [9.276, 6.598, 9.07], [1.388, 10.251, 10.708], [2.996, 5.014, 5.353], [9.284, 0.479, 10.749], [6.149, 8.027, 14.725], [0.608, 4.81, 12.863], [5.932, 0.66, 17.055], [1.563, 6.036, 7.084], [6.601, 6.861, 12.346], [0.256, 0.648, 11.482], [9.256, 2.443, 7.637], [2.486, 1.594, 9.077], [1.21, -0.292, 18.857], [8.118, 1.306, 7.526], [6.962, 1.762, 11.407], [5.872, 5.368, 14.407], [5.619, 5.34, 8.624], [3.751, 0.665, 11.408], [2.797, 0.34, 10.11], [7.741, 2.747, 13.697], [3.418, 9.474, 7.607], [0.18, 3.417, 13.614], [8.483, 7.932, 8.551], [9.421, 2.438, 15.72], [4.455, 5.193, 6.056], [5.246, 6.572, 5.693], [1.819, 4.564, 6.42], [6.746, 2.962, 12.476], [4.248, 5.209, 7.713], [3.178, 2.986, 16.668], [0.083, 3.355, 10.423], [2.118, 5.266, 13.168], [8.387, 6.24, 10.417], [0.328, 7.123, 9.016], [4.131, 7.046, 13.238], [9.521, 9.662, 15.917], [0.354, 4.7, 11.274], [0.644, 3.569, 8.924], [4.739, 2.2, 7.77], [10.146, 8.079, 6.642], [4.772, 8.794, 7.031], [5.688, 6.86, 13.701], [6.522, 4.073, 8.105], [7.016, 1.912, 6.492], [3.622, 9.763, 9.209], [6.17, 6.789, 8.151], [8.994, 2.995, 10.307], [5.922, 2.996, 7.014], [5.887, 7.631, 6.778], [8.151, 1.585, 10.335], [8.675, 8.676, 7.126], [0.189, 0.565, 13.079], [8.685, 10.321, 7.175], [0.819, 2.157, 11.174], [0.257, 4.085, 6.317], [2.465, 3.141, 6.941], [9.92, 5.701, 13.543], [2.119, 8.528, 7.46], [7.323, 1.287, 8.941], [10.026, 3.853, 7.77], [3.101, 0.407, 6.874], [5.366, 3.873, 5.754], [7.007, 5.808, 11.18], [0.922, 7.451, 7.523], [5.623, 4.483, 15.75], [7.213, 4.397, 11.924], [9.201, 5.213, 8.171], [2.801, 6.508, 14.016], [5.706, 5.485, 10.22], [3.167, 1.871, 7.622], [7.318, 8.254, 6.288], [9.412, 1.094, 23.278], [8.057, 8.098, 24.739], [2.806, 4.594, 24.749], [8.057, 4.593, 24.74], [9.425, 4.592, 23.272], [6.755, 2.841, 24.378], [9.424, 8.095, 23.27], [1.507, 4.624, 20.924], [6.09, 2.834, 18.439], [6.676, 7.98, 20.574], [1.51, 6.343, 24.379], [6.762, 6.344, 24.37], [3.916, 6.596, 18.948], [7.998, -0.642, 22.789], [5.607, 1.096, 24.807], [7.64, 1.889, 16.987], [-0.1, 4.63, 19.44], [2.748, 2.836, 22.798], [1.296, 1.004, 21.053], [1.502, -0.654, 24.386], [1.785, 2.885, 15.912], [1.416, 8.161, 20.523], [3.376, 1.525, 17.423], [9.246, 4.8, 21.035], [8.0, 6.423, 20.738], [0.354, 1.094, 24.808], [5.277, 2.841, 22.994], [4.939, 1.231, 18.972], [2.294, 2.755, 20.79], [4.172, 4.594, 23.276], [0.029, 2.841, 22.996], [5.617, 4.599, 24.798], [2.724, 1.252, 14.114], [0.73, 2.799, 19.307], [2.761, 6.346, 22.794], [5.276, -0.652, 22.994], [4.16, 1.095, 23.285], [3.964, 9.432, 16.087], [2.534, -0.594, 20.692], [4.142, 4.954, 21.0], [5.618, 8.092, 24.8], [6.056, 8.393, 17.503], [5.287, 6.345, 22.982], [9.81, 8.378, 16.907], [6.755, -0.653, 24.377], [5.644, 5.362, 17.124], [4.172, 8.095, 23.278], [0.147, 8.134, 18.858], [2.798, 1.097, 24.767], [5.162, 8.351, 19.35], [7.999, 2.835, 22.79], [10.229, 0.996, 19.571], [0.365, 4.597, 24.803], [1.19, 6.16, 19.009], [2.806, 8.097, 24.75], [6.202, -0.188, 19.758], [0.028, -0.652, 22.995], [2.747, -0.642, 22.799], [4.915, 4.556, 19.08], [9.09, 6.616, 18.935], [1.504, 2.841, 24.385], [8.049, 1.096, 24.758], [1.876, 8.182, 17.499], [0.039, 6.344, 22.986], [3.924, 8.189, 21.09], [8.012, 6.346, 22.785], [7.914, -0.771, 20.704], [2.611, 6.382, 20.664], [9.158, 8.052, 21.192], [0.364, 8.091, 24.801], [3.919, 0.928, 21.05], [9.054, 0.898, 21.151], [1.592, 7.537, 14.286], [0.702, 5.861, 16.385], [7.797, 5.572, 17.573], [7.1, 3.737, 16.009], [8.977, 4.155, 18.026], [2.432, 6.208, 17.165], [8.719, 1.582, 18.474], [5.809, 9.504, 15.97], [9.501, 8.874, 14.517], [0.461, 0.07, 16.065], [4.271, 1.152, 13.172], [3.75, -0.666, 18.881], [3.882, 2.865, 19.623], [10.245, 7.101, 15.069], [9.276, -0.891, 19.236], [8.122, -0.041, 16.119], [8.847, 4.044, 14.702], [4.488, 3.318, 15.709], [5.405, 0.119, 14.164], [3.185, 4.278, 17.7], [2.37, -0.415, 17.139], [0.679, 1.716, 14.682], [6.695, 5.504, 19.468], [8.545, 5.906, 15.71], [3.399, 6.003, 15.442]]}, "run_times": ["melt and quench of 2 cells with the learned potential PET-MAD, 64 runs (169 atoms): 3,575 to 5,745 s each on 4 vCPUs (AMD EPYC).", "r²SCAN relaxation, 128 runs (169 atoms): 101 to 1,097 s each on 16 vCPUs (AMD EPYC, Intel Xeon).", "HSE06 single point, 4 runs (169 atoms): 649 to 826 s each on 16 vCPUs (AMD EPYC, Intel Xeon)."]}